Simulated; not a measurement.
{"formula": "Li2IBr", "space_group": "P3m1", "property": "refractive index and optical absorption", "method": {"name": "r²SCAN+rVV10 by independent particles, moved to HSE06's gap, without excitons, local fields, phonons or spin–orbit coupling", "program": "dft", "known_error": "In our tests on 54 crystals with direct gaps over 1.2 eV, it missed the refractive index measured below the gap by 3% on average, while Abbe numbers were about a quarter too high, and absorption near the edge was often only half the measured."}, "notes": ["If p, d or f levels of I form a band edge, spin–orbit coupling mixes them, which can shrink the spread between polarisations.", "The onsets rest on HSE06's gap, which is too narrow in such halides, and leave out excitons, which lower a real edge and so take back part of that error. In our tests on five, that gap lay from 1.5 eV under the measured edge of absorption to 0.3 above it.", "The remaining notes are on the crystal's structure and ground state.", "The gap of a halide in r²SCAN+rVV10 is typically 25 to 35% too narrow, by our tests.", "With spin–orbit coupling a gap in r²SCAN+rVV10 is usually too narrow, so it needn't be nearer the real one than the gap without."], "caution": "Some of these results are doubtful; see the notes after them.", "values": {"refractive_index_at_long_wavelengths": 1.75, "electronic_permittivity": 3.07, "refractive_index_at_589_nm": 1.79, "refractive_index_at_589_nm_by_polarisation": {"across c": 1.78, "along c": 1.79}, "birefringence_at_long_wavelengths": 0.007, "birefringence_at_589_nm": 0.008, "abbe_number": 32, "onset_of_direct_absorption_at_1_per_μm_eV": 5.29, "onset_above_band_gap_eV": 0.12, "onset_of_direct_absorption_at_10_per_μm_eV": 6.59, "direct_absorption_at_589_nm_per_μm": 0, "efficiency_of_an_ideal_solar_cell_0.5_μm_thick_by_direct_absorption_percent": 0.0}, "structure": {"cell": {"a": 4.325, "c": 6.963}, "sites": [["Li", "1a", 0, 0, 0], ["Li", "1b", "1/3", "2/3", 0.4524], ["I", "1a", 0, 0, 0.6005], ["Br", "1b", "1/3", "2/3", 0.0937]], "relaxed_in": "r²SCAN+rVV10", "starting_structure": "a calculated one from the Materials Project"}, "ground_state": {"method": "r²SCAN+rVV10", "program": "dft", "energy_above_hull_meV_per_atom": 19, "magnetic_order": "none"}, "notes_on_the_results": {"notes": ["Every transition is moved up by 0.50 eV, which makes the least direct gap 5.17 eV, as in HSE06. That is also its band gap.", "The transition across r²SCAN+rVV10's least direct gap, at Γ, is allowed: its Kane energy 2|p|²/m is 2.24 eV, as a mean over polarisations (3.4 across c and 0.00 along c). That is summed over the 2 transitions within about 0.03 eV of the lowest.", "Some polarisation reaches 1 per μm at 5.22 eV, and at 5.64 eV all of them do, a spread of 0.42 eV. By axis, it is first reached at 5.22 eV across c and 5.64 eV along c.", "Up to 12 eV, the mean ε₂, smoothed by 0.1 eV, has peaks of 6.4 at 7.6 eV, 6.2 at 8.5 eV and 5.8 at 9.6 eV.", "Spin–orbit coupling, which is left out, narrows the least direct gap by 0.37 eV, and may move the onsets by as much."]}, "run_times": {"this_property": ["HSE06 single point with band energies (4 atoms, 75 k-points, bands at 1 k-point): 7 s on 16 vCPUs (Intel Xeon).", "r²SCAN+rVV10 single point with independent-particle optics (4 atoms, 196 k-points, 36 bands, k·p interpolation between the k-points): 19 s on 4 vCPUs (Intel Xeon).", "r²SCAN+rVV10 single point with independent-particle optics (4 atoms, 196 k-points, 1 k-point for the optics, 12 empty bands): 14 s on 4 vCPUs (Intel Xeon).", "Together these used 4.1 vCPU-minutes."]}}